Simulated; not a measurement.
{"formula": "Li2BaPtCl8", "space_group": "P-1", "property": "electric field gradients and quadrupole couplings", "method": {"name": "r²SCAN+rVV10", "program": "dft", "known_error": "In our tests on 74 crystals, 83 quadrupole couplings of various elements lay typically 10% from the measured ones, and within 25% four times in five, though small ones can be far off."}, "notes": ["The gradients are for atoms at rest. Vzz is the tensor's principal value of largest size. A coupling is the size of eQVzz/h, for the isotope's tabulated quadrupole moment Q (Stone, IAEA, INDC(NDS)-0833, 2021). A site's number counts its element's sites in the structure's order.", "Spin–orbit coupling is left out, which can move the gradients at and beside Pt. In our tests it moved some heavy elements' by next to nothing, and Bi's in Bi₂Se₃ by over half.", "The remaining notes are on the crystal's structure and ground state.", "In our tests on compounds of Rh, Ir, Pd, Pt or Au with oxygen or a halogen, the gap in r²SCAN+rVV10 was typically 30 to 50% narrower than HSE06's, which may itself be too wide."], "values": {"sites": {"Li": {"Vzz_1e21_V_per_m2": 0.122, "asymmetry": 0.56, "isotope": "7Li", "quadrupole_coupling_size_MHz": 0.118, "highest_NQR_line_MHz": 0.062}, "Ba": {"Vzz_1e21_V_per_m2": -12.6, "asymmetry": 0.31, "isotope": "137Ba", "quadrupole_coupling_size_MHz": 72.0, "highest_NQR_line_MHz": 36.6}, "Pt": {"Vzz_1e21_V_per_m2": null}, "Cl1": {"Vzz_1e21_V_per_m2": 24.6, "asymmetry": 0.02, "Vzz_axis": "towards a neighbouring Pt", "isotope": "35Cl", "quadrupole_coupling_size_MHz": 48.5, "highest_NQR_line_MHz": 24.3}, "Cl2": {"Vzz_1e21_V_per_m2": 27.2, "asymmetry": 0.17, "Vzz_axis": "towards a neighbouring Pt", "isotope": "35Cl", "quadrupole_coupling_size_MHz": 53.7, "highest_NQR_line_MHz": 27.0}, "Cl3": {"Vzz_1e21_V_per_m2": 26.9, "asymmetry": 0.27, "Vzz_axis": "towards a neighbouring Pt", "isotope": "35Cl", "quadrupole_coupling_size_MHz": 53.2, "highest_NQR_line_MHz": 26.9}, "Cl4": {"Vzz_1e21_V_per_m2": 2.6, "asymmetry": 0.57, "Vzz_axis": "at 84° to its shortest bond (to Li)", "isotope": "35Cl", "quadrupole_coupling_size_MHz": 5.13, "highest_NQR_line_MHz": 2.7}}}, "structure": {"cell": {"a": 5.963, "b": 6.527, "c": 7.775, "alpha": 72.35, "beta": 84.08, "gamma": 87.48}, "sites": [["Li", "2i", 0.4839, 0.5178, 0.7932], ["Ba", "1a", 0, 0, 0], ["Pt", "1g", 0, 0.5, 0.5], ["Cl", "2i", 0.0565, 0.5167, 0.7879], ["Cl", "2i", 0.1848, 0.8266, 0.3751], ["Cl", "2i", 0.3295, 0.2963, 0.5016], ["Cl", "2i", 0.484, 0.777, 0.9453]], "relaxed_in": "r²SCAN+rVV10", "starting_structure": "a calculated one from the Alexandria database"}, "ground_state": {"method": "r²SCAN+rVV10", "program": "dft", "energy_above_hull_meV_per_atom": 75, "magnetic_order": "none"}, "notes_on_the_results": {"notes": ["In 10²¹ V/m², Vzz comes out as +10.7 (asymmetry 0.53) at Pt. That isn't given as a value, since it's what is left of large parts that cancel, on which our codes have disagreed.", "By Löwdin's projections, Cl1's p orbital along the axis of Vzz holds 1.53 electrons, and the two across it 1.93 each on average; Cl2's p orbital along the axis of Vzz holds 1.50 electrons, and the two across it 1.92 each on average; Cl3's p orbital along the axis of Vzz holds 1.51 electrons, and the two across it 1.95 each on average. These counts move charge from anions to cations, so they compare only between sites with like neighbours, and to about 0.03 electron. In our tests such counts followed large changes of a gradient, but not always those of about 10%."]}, "run_times": {"this_property": ["r²SCAN+rVV10 single point with electric field gradients (12 atoms, 144 k-points): 6 s on 16 vCPUs (AMD EPYC).", "r²SCAN+rVV10 single point (12 atoms, 144 k-points): 7 s on 16 vCPUs (AMD EPYC).", "Together these used 3.5 vCPU-minutes."]}}